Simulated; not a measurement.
{"formula": "Y2FeGa3", "space_group": "P6_3/mmc", "property": "Bader charges", "method": {"name": "r²SCAN, with Bader's analysis of the density", "program": "our DFT code", "known_error": "In our tests on over 100 crystals, our DFT code's and VASP's mean charges of an element differed by 0.01 e in the median, and by about 0.3 e at most, in perchlorates, where our DFT code's match a calculation with all the electrons."}, "notes": ["A Bader charge is not an oxidation state: in a salt it's usually smaller, and in an alloy it also counts how the atoms share the space.", "Our own script averages the atoms' charges, and gives any maximum of the density on a bond between two like atoms of a non-metal or metalloid to those atoms.", "Electrons between the atoms, as in an electride, count as an atom's unless the density has a maximum there.", "The remaining notes are on the crystal's structure and ground state.", "r²SCAN puts the magnetic metals Cr, Fe and Co too low in energy beside many of their compounds, so one that has been made can seem unstable, most of all where that element is among its competing phases.", "r²SCAN can give a metal moments that are too large, or that the real one lacks, and can choose the wrong order."], "caution": "The crystal's structure or ground state is in some doubt; see the notes after the results.", "values": {"mean_charges_e": {"Y": 1.46, "Fe": -0.36, "Ga": -0.85}, "mean_basin_volumes_Å3": {"Y": 16.4, "Fe": 17.2, "Ga": 20.8}}, "structure": {"cell": {"a": 5.516, "c": 8.534}, "sites": [["Y", "4f", "1/3", "2/3", 0.0582], ["Fe", "2a", 0, 0, 0], ["Ga", "6h", 0.835, 0.67, 0.25]], "relaxed_in": "r²SCAN", "starting_structure": "a calculated one from the Alexandria database"}, "ground_state": {"method": "r²SCAN", "program": "our DFT code", "energy_above_hull_meV_per_atom": 134, "magnetic_order": "antiferromagnetic"}, "notes_on_the_results": {"notes": ["The remaining notes are on the crystal's structure and ground state.", "A non-collinear magnetic order, of which none was calculated, is likely to be lower."]}, "run_times": {"this_property": ["Our DFT code, r²SCAN single point with Bader charges (24 atoms, 210 k-points, spin-polarised): 1.9 min on 16 vCPUs (Intel Xeon)."]}}